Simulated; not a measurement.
{"material": "amorphous Zr₀.₇Ti₀.₃O₂ on 4H-SiC", "family": "amorphous insulators on GaN and silicon carbide", "design": {"channel": "4H-SiC", "host": "Zr", "guest": "Ti", "share": 0.3, "nitrogen": 0}, "what": "one cell of amorphous Zr₀.₇Ti₀.₃O₂", "formula": "Ti10Zr23O66", "method": "Quenched from the melt with the learned potential PET-MAD, which also gave the vibrations, and relaxed with its cell in r²SCAN (our DFT code). The gap with vibrations is from one snapshot, so its difference from the gap at rest is noisy. A gap is at Γ. It passes over one filled level for every 20 anions, and up to as many empty ones that are spread over fewer than ten atoms. The optical permittivity is from r²SCAN in VASP.", "check_against_measurements": {"summary": "Barriers for holes were compared with 18 photoemission values from three groups, mostly of simple oxides on GaN. A change of insulator within one group's values was 0.63 eV off, against 1.03 eV for predicting no change, but among the metal oxides alone it was hardly better than predicting no change. Barriers for electrons failed the same check (1.6 eV off, no better than no change), and oxynitrides, the interface's own dipole and the other properties are unchecked.", "properties": {"barrier for holes": {"bar": "missed, with an error in a change of 0.63 eV, where 0.5 was allowed and predicting no change gives 1.03", "least_change_taken_as_resolved": "0.65 eV"}}, "failed": {"barrier for electrons": "an error in a change of 1.63 eV, against a bar of 0.50 and 1.60 for predicting no change"}}, "known_limit": "Against 12 measured cases on GaN and SiC, ten of this method's conduction edges were within about 0.8 eV, as often high as low. MgO's was about 3 eV too low, and that of an oxide of Al and Ti 1.5 eV too high. So a change in the barrier for electrons between insulators was no better than predicting none.", "caveats": ["By our own rule, a cell is partly crystallised if its cations' strongest Bragg peak is over half a perfect crystal's. Glassy ones have 0.15 to 0.4 of it, and some lie between.", "The hybrid's gaps of these glasses can miss those of real films by about 2 eV either way. Silica's is 9.9 eV against a measured 8.9 (Afanas'ev and Stesmans, 2000), and MgO's barriers on GaN are 2.3 eV for holes and 0.1 for electrons, against a measured 1.2 and 2.8 (Supardan and colleagues, 2019)."], "quench_ps": 13.8, "partly_crystallised": false, "density_g_cm3": 4.893, "optical_permittivity_zz": 4.862, "gap_ev": {"r2scan": 3.49, "hse06": 4.695, "dielectric_dependent_pbe0": 5.031, "dielectric_dependent_pbe0_with_vibrations": 4.984}, "cations": {"Ti": {"anions_around": 5.7, "median_bond_angstrom": 1.954}, "Zr": {"anions_around": 6.826, "median_bond_angstrom": 2.132}}, "largest_force_left_ev_angstrom": 0.038, "structure_from_learned_potential": {"lattice_angstrom": [[10.738, 0.0, 0.0], [0.0, 10.738, 0.0], [0.0, 0.0, 10.738]], "sites_fractional": [["O", 0.9432, 0.2069, 0.0936], ["Ti", 0.7714, 0.2803, 0.2225], ["Zr", 0.0972, 0.0818, 0.7147], ["Zr", 0.7978, 0.5673, 0.5008], ["O", 0.5799, 0.4665, 0.8971], ["O", 0.3676, 0.6495, 0.1977], ["O", 0.4357, 0.7148, 0.9713], ["Zr", 0.5423, 0.6685, 0.2751], ["Ti", 0.1632, 0.9653, 0.0083], ["Zr", 0.3108, 0.4579, 0.2286], ["O", 0.2344, 0.8536, 0.1409], ["O", 0.8115, 0.842, 0.8022], ["Zr", 0.661, 0.9613, 0.1054], ["Zr", 0.1568, 0.4532, 0.9353], ["O", 0.4263, 0.0341, 0.844], ["O", 0.7291, 0.3218, 0.051], ["O", 0.4467, 0.3765, 0.6178], ["O", 0.3807, 0.3937, 0.0641], ["Zr", 0.9143, 0.5276, 0.7826], ["O", 0.1068, 0.0058, 0.488], ["Zr", 0.9041, 0.7804, 0.9636], ["Ti", 0.9474, 0.9003, 0.5365], ["O", 0.9715, 0.8608, 0.3633], ["O", 0.9403, 0.156, 0.7832], ["O", 0.0242, 0.9213, 0.9385], ["O", 0.5937, 0.9048, 0.9374], ["O", 0.9673, 0.4271, 0.9593], ["O", 0.8813, 0.4044, 0.2504], ["O", 0.6692, 0.42, 0.5349], ["Zr", 0.0129, 0.5148, 0.1968], ["O", 0.7969, 0.6242, 0.9233], ["O", 0.066, 0.2206, 0.3214], ["Zr", 0.1527, 0.9237, 0.317], ["O", 0.3433, 0.2942, 0.3327], ["O", 0.7608, 0.5986, 0.6825], ["O", 0.2732, 0.3241, 0.8556], ["O", 0.2709, 0.1324, 0.1053], ["Zr", 0.8631, 0.246, 0.9332], ["O", 0.078, 0.0151, 0.1619], ["O", 0.2482, 0.1888, 0.6436], ["O", 0.5728, 0.705, 0.7797], ["O", 0.8107, 0.7773, 0.5379], ["Zr", 0.6948, 0.0602, 0.4028], ["O", 0.5784, 0.5317, 0.123], ["O", 0.0262, 0.1984, 0.5737], ["O", 0.5947, 0.921, 0.6826], ["Ti", 0.3443, 0.7223, 0.5115], ["O", 0.6746, 0.1915, 0.6648], ["O", 0.2382, 0.7805, 0.4028], ["Ti", 0.288, 0.7171, 0.0585], ["O", 0.6163, 0.3425, 0.2559], ["O", 0.7162, 0.625, 0.3388], ["Zr", 0.6173, 0.0692, 0.8084], ["O", 0.4999, 0.1932, 0.0923], ["O", 0.3266, 0.8043, 0.6641], ["O", 0.0179, 0.6365, 0.6267], ["O", 0.1559, 0.5224, 0.3231], ["O", 0.1701, 0.3802, 0.5116], ["O", 0.8392, 0.0274, 0.5422], ["Zr", 0.2625, 0.3989, 0.6762], ["O", 0.1749, 0.5886, 0.0724], ["O", 0.1901, 0.09, 0.8863], ["O", 0.4967, 0.7362, 0.448], ["O", 0.5258, 0.1465, 0.3938], ["O", 0.533, 0.2446, 0.8523], ["Zr", 0.6149, 0.6424, 0.9668], ["Zr", 0.1613, 0.7114, 0.7361], ["Zr", 0.4401, 0.8412, 0.8237], ["Zr", 0.3631, 0.1866, 0.944], ["O", 0.9371, 0.675, 0.1344], ["Ti", 0.0958, 0.1937, 0.1652], ["O", 0.0332, 0.662, 0.8709], ["O", 0.2481, 0.8279, 0.9025], ["Ti", 0.7071, 0.7845, 0.692], ["O", 0.0521, 0.8915, 0.6809], ["Ti", 0.0785, 0.5291, 0.4911], ["O", 0.9259, 0.4326, 0.5491], ["Ti", 0.5593, 0.3744, 0.0581], ["O", 0.1437, 0.3656, 0.1251], ["O", 0.262, 0.5682, 0.8141], ["Zr", 0.8553, 0.2507, 0.5935], ["O", 0.7835, 0.2294, 0.4136], ["O", 0.8028, 0.3635, 0.7714], ["O", 0.73, 0.1066, 0.2205], ["O", 0.8343, 0.883, 0.1089], ["O", 0.4559, 0.5038, 0.3565], ["O", 0.739, 0.0955, 0.9472], ["Zr", 0.8338, 0.7671, 0.2707], ["O", 0.6384, 0.756, 0.1329], ["O", 0.2828, 0.0592, 0.3409], ["O", 0.6995, 0.8934, 0.3199], ["Zr", 0.6068, 0.3726, 0.7302], ["Zr", 0.5249, 0.3434, 0.4247], ["Ti", 0.4176, 0.1167, 0.2354], ["O", 0.4879, 0.9735, 0.1998], ["O", 0.953, 0.6063, 0.381], ["O", 0.2415, 0.5897, 0.5754], ["O", 0.0802, 0.4268, 0.7537], ["Zr", 0.1907, 0.1894, 0.4588]]}, "structure_after_r2scan": {"lattice_angstrom": [[11.103, 0.175, 0.096], [0.175, 10.776, -0.23], [0.096, -0.23, 10.314]], "sites_fractional": [["O", 0.9332, 0.2129, 0.1047], ["Ti", 0.7668, 0.2856, 0.226], ["Zr", 0.1099, 0.0773, 0.7122], ["Zr", 0.7862, 0.4904, 0.4427], ["O", 0.5757, 0.4685, 0.8779], ["O", 0.3706, 0.6362, 0.1732], ["O", 0.443, 0.7239, 0.959], ["Zr", 0.5424, 0.6616, 0.2642], ["Ti", 0.1597, 0.9502, 0.0039], ["Zr", 0.2952, 0.468, 0.2217], ["O", 0.2283, 0.8353, 0.1296], ["O", 0.8197, 0.83, 0.7946], ["Zr", 0.6605, 0.9683, 0.1131], ["Zr", 0.13, 0.463, 0.939], ["O", 0.4265, 0.0314, 0.839], ["O", 0.7177, 0.324, 0.059], ["O", 0.439, 0.3668, 0.6229], ["O", 0.3823, 0.3891, 0.0577], ["Zr", 0.9073, 0.5321, 0.7595], ["O", 0.1206, 0.0086, 0.4934], ["Zr", 0.8978, 0.773, 0.9705], ["Ti", 0.9604, 0.9024, 0.5369], ["O", 0.9904, 0.859, 0.3589], ["O", 0.9488, 0.1507, 0.7894], ["O", 0.0247, 0.9, 0.9445], ["O", 0.5984, 0.9122, 0.9372], ["O", 0.9543, 0.4206, 0.9491], ["O", 0.8748, 0.4114, 0.2679], ["O", 0.6408, 0.4279, 0.5459], ["Zr", 0.0066, 0.5244, 0.2145], ["O", 0.7921, 0.6216, 0.911], ["O", 0.0717, 0.227, 0.325], ["Zr", 0.1678, 0.9151, 0.315], ["O", 0.3466, 0.2999, 0.321], ["O", 0.7797, 0.6031, 0.6356], ["O", 0.2501, 0.3248, 0.8653], ["O", 0.2788, 0.1452, 0.1137], ["Zr", 0.8584, 0.2482, 0.9358], ["O", 0.0917, 0.0206, 0.1644], ["O", 0.2605, 0.1825, 0.646], ["O", 0.5884, 0.705, 0.7676], ["O", 0.8251, 0.8085, 0.5213], ["Zr", 0.6942, 0.0833, 0.4299], ["O", 0.5759, 0.5232, 0.1116], ["O", 0.0471, 0.2058, 0.5863], ["O", 0.605, 0.9169, 0.6737], ["Ti", 0.3481, 0.6914, 0.4917], ["O", 0.675, 0.1759, 0.652], ["O", 0.234, 0.7654, 0.4052], ["Ti", 0.2887, 0.6969, 0.0275], ["O", 0.6411, 0.3816, 0.3026], ["O", 0.7102, 0.6361, 0.3497], ["Zr", 0.6143, 0.0623, 0.8102], ["O", 0.5034, 0.1955, 0.0922], ["O", 0.3392, 0.7779, 0.6565], ["O", 0.022, 0.6498, 0.6266], ["O", 0.1491, 0.5238, 0.3382], ["O", 0.1805, 0.3724, 0.5093], ["O", 0.8631, 0.0436, 0.5412], ["Zr", 0.2609, 0.387, 0.6795], ["O", 0.1654, 0.5856, 0.0946], ["O", 0.1867, 0.0848, 0.8944], ["O", 0.4823, 0.7541, 0.4257], ["O", 0.5276, 0.1666, 0.4001], ["O", 0.5253, 0.2457, 0.8574], ["Zr", 0.6149, 0.6426, 0.9575], ["Zr", 0.1658, 0.7111, 0.7393], ["Zr", 0.4497, 0.8392, 0.8047], ["Zr", 0.3542, 0.1877, 0.9439], ["O", 0.9212, 0.6725, 0.1469], ["Ti", 0.0913, 0.1976, 0.1618], ["O", 0.0266, 0.6505, 0.8765], ["O", 0.2537, 0.8297, 0.8879], ["Ti", 0.7237, 0.7743, 0.6742], ["O", 0.0669, 0.8895, 0.6828], ["Ti", 0.0741, 0.5226, 0.51], ["O", 0.9307, 0.4247, 0.5581], ["Ti", 0.5479, 0.3689, 0.0287], ["O", 0.1341, 0.3672, 0.1236], ["O", 0.2569, 0.5889, 0.8622], ["Zr", 0.8763, 0.236, 0.6073], ["O", 0.7951, 0.2482, 0.4298], ["O", 0.7988, 0.3583, 0.7637], ["O", 0.7207, 0.1227, 0.233], ["O", 0.8264, 0.8831, 0.1203], ["O", 0.4169, 0.5272, 0.3792], ["O", 0.7391, 0.1007, 0.9415], ["Zr", 0.8292, 0.7778, 0.3025], ["O", 0.6306, 0.7572, 0.1329], ["O", 0.292, 0.0515, 0.34], ["O", 0.7027, 0.9175, 0.3367], ["Zr", 0.6069, 0.3556, 0.7188], ["Zr", 0.4986, 0.3583, 0.428], ["Ti", 0.4179, 0.1246, 0.2351], ["O", 0.4941, 0.9801, 0.2025], ["O", 0.9436, 0.5995, 0.3932], ["O", 0.2385, 0.5779, 0.5944], ["O", 0.0867, 0.4476, 0.7394], ["Zr", 0.1994, 0.1859, 0.4576]]}, "run_times": ["r²SCAN and HSE06 on the channel's crystal in our DFT code (8 atoms): 8 s on 16 vCPUs (Intel Xeon).", "melt, quench and vibrations of the glass with PET-MAD, 6 runs (99 atoms): 1,515 to 1,631 s each on 4 vCPUs (AMD EPYC).", "r²SCAN relaxation of the glass in our DFT code, 6 runs (99 atoms): 95 to 451 s each on 16 vCPUs (AMD EPYC, Intel Xeon).", "levels of the glass in our DFT code, once with HSE06 and twice with dielectric-dependent PBE0, 6 runs (99 atoms): 178 to 382 s each on 16 vCPUs (AMD EPYC, Intel Xeon).", "melt and quench of the insulator on the channel with PET-MAD, 10 runs (270 atoms): 602 to 2,351 s each on 16 vCPUs (AMD EPYC, Intel Xeon).", "r²SCAN relaxation of the stack in our DFT code, 10 runs (366 atoms): 251 to 427 s each on 16 vCPUs (Intel Xeon)."]}